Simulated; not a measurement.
{"series": "Guests put into the same voids of amorphous Ta₃₆Si₁₄N₅₀, in which only the guest changes", "guest": "Be", "host": "amorphous Ta₃₆Si₁₄N₅₀", "what": "One extra Be atom, put in turn into each cell's roomiest void and the roomiest that lies 4.5 Å or more from that, and the lowest way that was found out of the place in which it comes to rest. That can be the site of a host atom, which it has pushed away. These are single hops, often uphill or with neighbours moving too, and not a path across the film.", "method": "Plane-wave PAW DFT in our DFT code, in neutral cells at the host's own lattice, with a Gaussian smearing of 0.1 eV and no vibrational terms. r²SCAN relaxed the atoms to about 0.025 eV/Å, and ran climbing-image elastic bands to 0.06, at the one k-point (¼, ¼, ¼) and without the program's default test that a top has only one unstable direction. Its energies are single points with a search for lower electronic states, on a shifted 2×2×2 mesh, with a smooth cutoff centred on 510 eV, and are extrapolated to no smearing. PBEsol and RPBE have the same structures, scaled to the host's volume in that functional, with no relaxation or search of their own, so a very low barrier can come out negative. They start from r²SCAN's state, or for a foreign guest from V to Ni afresh, with a moment on it.", "search": "The learned potential PET-MAD-S 1.6 let the guest fall, up to six times, to any lower state that it found within 2 Å or behind a barrier under 0.3 eV. It then pulled it in up to 16 directions until it rested in a well 2 Å or more away, and relaxed up to six of those paths. r²SCAN ran up to four of the lowest. From r²SCAN's start, another learned potential then made bands to up to 32 points around the guest, and r²SCAN ran up to three of the lowest. Where r²SCAN met a lower start, both searches proposed again from there, for up to six rounds in all. r²SCAN's lowest band from the last start that moves the guest 1.8 Å or more is given, with any that ends in a well preferred.", "definitions": "The solution energy is the cell's with the guest, less the host's and that of an atom of the guest's element. Where the host relaxed to a lower state once the guest was taken out, that state is the reference (host_settled_by_eV). The barrier is the path's top over its start, and the top over the element is the sum of those two. Any settling of the glass along the path counts in its top and end. An element's reference is its crystal, relaxed in each functional: hexagonal close-packed Be. A rate is (kT/h) exp(−barrier/kT), with that prefactor assumed, for a guest that is already at the start. It ignores the hop back, and so is no rate of diffusion. Neighbours lie within 0.45 Å of the sum of the two covalent radii. Charges and volumes are Bader's, and are null where the program warned of unstable basins at or beside the guest, and for Be, whose charges proved erratic. Moments are Hirshfeld's, and in a host that is otherwise no magnet a small one on the cell alone may be an artefact. atoms_near lists those within 3.6 Å of the guest, by their x, y and z from it in Å. band is at the one k-point, and gives each image's distance of the guest from its start in Å, and its energy in eV. Of the other bands, an unfinished one was usually stopped as too high, so its top is no saddle, and one to no well ends under 0.05 eV below its top. band's_warnings are the program's own codes. estimated_change_at_a_relaxed_volume_eV comes from the pressures and the bulk modulus, and isn't included in any value.", "lab_check": "This missed its check. It rests on three loose measurements of Cu's activation energy, with a mark of 25% on average. The last probably includes the energy of solution, and our mean top over the element is 58% under it. We found no value that we could use for amorphous Ta–N, Ta–Si–N, Ti–Si–N, W–N or a carbide. In 32 scored cases in metallic glasses the same barrier was on average 53% off, and too low in all. So these single hops' barriers and rates shouldn't be taken for those of long-range diffusion. No solution energy was checked.", "known_errors": "Sites differ, so in nitrides and carbides a case's mean solution energy has a standard error of about 0.24 eV (34% of its typical size), and its mean barrier one of 0.23 eV (18%). In other hosts those are 0.16 eV (26%) and 0.18 eV (16%). A missed path leaves a barrier too high, and a missed site leaves a solution energy too high and usually its barrier too low. A settling of the glass that no run exposed counts as binding, and leaves a solution energy too low. The later rounds of the search lowered the first round's top by over 0.1 eV in 161 of 791 voids. In 5% of hops the motion across the top is chiefly the host's, so the barrier of the guest's own step may differ. In 15 cases, a search twice as hard from another seed moved 90 solution energies by a mean of 0.24 eV (31% of their mean size): 22 down and 14 up by over 0.1 eV, and at worst by 2.0. It moved 88 barriers by a mean of 0.29 eV (22% of their mean size): 22 down and 24 up by over 0.1 eV, and at worst by 2.5. It moved those 15 cases' mean barriers by a mean of 0.16 eV (12% of their mean size). Going from the one k-point to the mesh moved 1309 barriers of voids and vacancies by a mean of 0.05 eV (5% of their mean size), and a 3×3×3 mesh then moved 16 voids' barriers by a mean of 0.02 eV (1% of their mean size). VASP's r²SCAN, on the same structures, differed from 23 barriers by a mean of 0.005 eV (0.5% of their mean size). The test of a top's order left 13 voids' barriers unchanged, 12 of them in metallic glasses. Three more, in trial cells of nitrides, gave no comparison, as the repeat found a lower start. No larger cell was tried.", "the_host": {"cells": "3 periodic cells with no surface, chosen from four or five for a low energy and no strong Bragg peak, though so small a cell can be partly ordered or demixed. Learned potentials quenched them from the melt (NEP89, under 1 GPa, at about 500 K/ps; PET-MAD-S 1.6 at about 200 K/ps), with springs to keep hot anions from pairing. The learned PET-MAD-S 1.6 annealed each briefly and kept whichever of 320 or more local disturbances, swaps of unlike atoms among them, lowered it, and r²SCAN relaxed it to about zero stress. Such a glass can still settle further, and a deposited film can be more porous, less pure or crystalline.", "atoms_in_a_cell": {"N": 56, "Si": 16, "Ta": 40}, "in_r²SCAN_without_spin": {"density_g_cm3": 10.23, "one_cell's_rough_bulk_modulus_GPa": 190, "states_at_the_Fermi_level_per_eV_and_atom": 0.2}}, "over_the_voids": {"solution_energy_eV": {"count": 6, "mean": {"r²SCAN": -0.55, "PBEsol": -0.66, "RPBE": -0.37}, "r²SCAN's_range": [-1.49, 0.31], "r²SCAN's_standard_error": 0.25, "methods'_agreement_beyond_0.05_eV": {"on_each_member's_sign": {"agree": 4, "disagree": 0, "too_close_to_tell": 2}, "on_each_pair's_order": {"agree": 14, "disagree": 0, "too_close_to_tell": 1}}}, "barrier_eV": {"count": 6, "mean": {"r²SCAN": 0.92, "PBEsol": 0.75, "RPBE": 0.83}, "r²SCAN's_range": [0.57, 1.77], "r²SCAN's_standard_error": 0.18, "methods'_agreement_beyond_0.05_eV": {"on_each_member's_sign": {"agree": 6, "disagree": 0}, "on_each_pair's_order": {"agree": 12, "disagree": 1, "too_close_to_tell": 2}}}, "top_over_the_element_eV": {"count": 6, "mean": {"r²SCAN": 0.38, "PBEsol": 0.09, "RPBE": 0.46}, "r²SCAN's_range": [0.87], "r²SCAN's_standard_error": 0.11, "methods'_agreement_beyond_0.05_eV": {"on_each_member's_sign": {"agree": 3, "disagree": 2, "too_close_to_tell": 1}, "on_each_pair's_order": {"agree": 11, "disagree": 3, "too_close_to_tell": 1}}}}, "voids": [{"cell": 1, "solution_energy_eV": {"r²SCAN": -0.19, "PBEsol": -0.25, "RPBE": -0.01}, "barrier_eV": {"r²SCAN": 0.66, "PBEsol": 0.5, "RPBE": 0.6}, "top_over_the_element_eV": {"r²SCAN": 0.47, "PBEsol": 0.25, "RPBE": 0.59}, "end_over_start_eV": {"r²SCAN": 0.35, "PBEsol": 0.45, "RPBE": 0.39}, "log10_of_the_hop's_rate_per_s": {"100 °C": {"r²SCAN": 4.0, "PBEsol": 6.2, "RPBE": 4.7, "spread": 2.2}, "400 °C": {"r²SCAN": 8.2, "PBEsol": 9.4, "RPBE": 8.6, "spread": 1.2}}, "in_r²SCAN": {"start's_distance_from_the_void_Å": 1.0, "at_the_start": {"neighbours": {"N": {"count": 2, "shortest_Å": 1.62, "mean_Å": 1.64}, "Ta": {"count": 4, "shortest_Å": 2.39, "mean_Å": 2.6}}, "charge_e": null, "moment_μB": 0.0, "atoms_near": "N 1.22 0.07 -1.06; N -1.34 -0.79 -0.57; Ta -2.18 0.85 0.49; Ta 0.04 2.21 -1.15; Ta -0.45 -0.46 -2.46; Si 2.11 -1.41 -0.57; N 1.03 -2.42 0.39; Ta -1.03 -2.75 -0.46; N 0.48 0.92 2.81; N -2.04 -0.14 2.68; N 0.41 3.30 0.84; N 3.48 -0.56 0.06; Ta 3.13 1.17 -1.13; Si -1.15 1.28 3.08; N -0.10 1.71 -3.14"}, "host_atoms_displaced_over_1_Å_at_the_start": {}, "rise_in_the_cell's_pressure_on_insertion_GPa": 0.46, "estimated_change_at_a_relaxed_volume_eV": {"solution_energy": -0.02, "barrier": 0.02}, "at_the_top": {"neighbours": {"N": {"count": 3, "shortest_Å": 1.7, "mean_Å": 1.81}, "Si": {"count": 1, "shortest_Å": 2.43, "mean_Å": 2.43}, "Ta": {"count": 2, "shortest_Å": 2.88, "mean_Å": 2.89}}, "charge_e": null, "moment_μB": 0.0, "cell's_moment_μB": 0.5, "atoms_near": "N -1.37 -0.11 -1.00; N 0.77 -1.59 -0.25; N -0.03 1.21 1.52; N 0.94 0.70 -1.87; Si 1.84 -0.75 -1.41; Ta -1.56 -2.08 -1.24; Ta -2.46 1.45 -0.50; Si -1.56 1.82 2.20; Ta -0.78 0.12 -3.16; Ta 1.50 0.43 2.89; Si -2.03 -1.19 2.32; N 3.25 0.08 -0.84; N -0.47 -1.56 2.94; Ta 1.29 2.83 1.28; N -2.68 -1.88 0.80; N -2.57 0.44 2.21; N 2.86 -0.53 1.80; Si 1.41 -3.10 0.34"}, "moving_most_across_the_top": "the guest", "at_the_end": {"neighbours": {"N": {"count": 3, "shortest_Å": 1.63, "mean_Å": 1.7}, "Ta": {"count": 1, "shortest_Å": 2.86, "mean_Å": 2.86}}, "charge_e": null, "moment_μB": 0.0}, "jump_Å": 2.32, "neighbours_left_behind": 4, "other_atoms_that_moved_over_1_Å": ["N 1.2", "Si 1.0"], "band": [[0.0, 0.0], [0.8, 0.26], [0.9, 0.19], [0.6], [1.6, 0.51], [1.6, 0.57], [1.6, 0.37], [1.8, 0.32], [2.3, 0.23]], "other_bands'_tops_eV": ["0.66", "0.72", "0.77", "0.77", "1.55 (unfinished)"], "moved_with_spin": false, "rise_in_the_cell's_pressure_from_start_to_top_GPa": -0.67}}, {"cell": 1, "doubts": ["Some of these results are doubtful; see the notes after them."], "solution_energy_eV": {"r²SCAN": -0.9, "PBEsol": -0.93, "RPBE": -0.57}, "end_over_start_eV": {"PBEsol": 0.96, "RPBE": 0.96}, "log10_of_the_hop's_rate_per_s": {"100 °C": {"r²SCAN": -0.4, "PBEsol": 1.5, "RPBE": -0.1, "spread": 1.9}, "400 °C": {"r²SCAN": 5.8, "PBEsol": 6.8, "RPBE": 5.9, "spread": 1.0}}, "in_r²SCAN": {"start's_distance_from_the_void_Å": 0.5, "at_the_start": {"neighbours": {"N": {"count": 3, "shortest_Å": 1.69, "mean_Å": 1.71}, "Ta": {"count": 2, "shortest_Å": 2.87, "mean_Å": 2.92}}, "charge_e": null, "moment_μB": 0.0, "atoms_near": "N 0.68 -1.10 1.09; N 0.62 -0.04 -1.61; N -1.39 0.92 0.44; N 2.17 1.14 0.70; Si 2.07 -0.26 1.71; N -2.31 -0.85 -1.33; Si 0.42 1.56 -2.32; Ta -0.72 -1.69 -2.20; Si -2.95 0.18 -0.08; Ta -0.51 -0.76 2.82; Ta 2.79 0.59 -1.28; N -0.01 2.95 -1.29; Ta -1.13 2.24 2.06; N 0.59 -2.99 -1.15; Ta 0.10 -3.19 0.83; N -1.51 -2.30 1.83; N 1.30 0.20 3.20; Ta -1.98 2.75 -0.91; Ta 1.54 3.19 0.20; N 3.18 -1.42 -0.92"}, "host_atoms_displaced_over_1_Å_at_the_start": {"N": 1}, "rise_in_the_cell's_pressure_on_insertion_GPa": -0.77, "estimated_change_at_a_relaxed_volume_eV": {"solution_energy": 0.01, "barrier": -0.02}, "at_the_top": {"neighbours": {"N": {"count": 3, "shortest_Å": 1.64, "mean_Å": 1.71}, "Si": {"count": 1, "shortest_Å": 2.26, "mean_Å": 2.26}, "Ta": {"count": 3, "shortest_Å": 2.65, "mean_Å": 2.81}}, "charge_e": null, "moment_μB": 0.0, "atoms_near": "N -0.43 -1.23 1.00; N -0.54 1.56 0.34; N -1.10 -0.13 -1.43; Si -2.08 0.83 -0.26; N 2.01 -0.75 1.04; Ta 0.50 -0.96 -2.42; Ta 0.68 -0.41 2.59; N 1.87 0.53 -2.00; Si -2.07 -1.63 1.33; Ta 1.29 -2.70 0.75; N -3.01 -0.31 0.71; N 1.57 -2.34 -1.46; Ta -0.07 2.67 1.97; N -0.62 1.07 3.09; Ta -0.89 3.31 -1.07; Si 3.24 0.32 1.53"}, "moving_most_across_the_top": "N, 2.4 Å from the guest", "at_the_end": {"neighbours": {"N": {"count": 3, "shortest_Å": 1.61, "mean_Å": 1.66}, "Ta": {"count": 3, "shortest_Å": 2.39, "mean_Å": 2.69}}, "charge_e": null, "moment_μB": 0.0}, "jump_Å": 2.36, "neighbours_left_behind": 4, "other_atoms_that_moved_over_1_Å": ["N 1.1", "N 1.0"], "band": [[0.0, 0.0], [0.6, 0.86], [1.0, 0.93], [1.3], [1.4, 0.78], [1.4, 0.8], [1.4, 0.67], [1.5, 0.52], [2.2, 0.86], [2.4, 0.96]], "band's_warnings": ["neb_end_point"], "other_bands'_tops_eV": ["0.98 (to no well)", "0.98 (to no well)", "1.79 (unfinished)"], "moved_with_spin": false, "rise_in_the_cell's_pressure_from_start_to_top_GPa": -0.88}, "notes_on_the_results": {"doubts": ["The end lies under 0.05 eV below the top, on the band or in the single points, so the guest may fall straight back."]}}, {"cell": 2, "doubts": ["Some of these results are doubtful; see the notes after them."], "solution_energy_eV": {"r²SCAN": -0.35, "PBEsol": -0.46, "RPBE": -0.13}, "barrier_eV": {"r²SCAN": 0.72, "PBEsol": 0.52, "RPBE": 0.54}, "top_over_the_element_eV": {"r²SCAN": 0.37, "PBEsol": 0.05, "RPBE": 0.41}, "end_over_start_eV": {"r²SCAN": 0.4, "PBEsol": 0.28, "RPBE": 0.28}, "log10_of_the_hop's_rate_per_s": {"100 °C": {"r²SCAN": 3.2, "PBEsol": 5.9, "RPBE": 5.6, "spread": 2.7}, "400 °C": {"r²SCAN": 7.8, "PBEsol": 9.3, "RPBE": 9.1, "spread": 1.5}}, "host_settled_by_eV": {"r²SCAN": 0.76}, "in_r²SCAN": {"at_the_start": {"neighbours": {"N": {"count": 3, "shortest_Å": 1.67, "mean_Å": 1.69}, "Ta": {"count": 2, "shortest_Å": 2.5, "mean_Å": 2.7}}, "charge_e": null, "moment_μB": 0.0, "atoms_near": "N 1.52 0.21 -0.66; N -1.01 1.18 -0.69; N 0.25 -0.84 1.46; Ta 2.01 0.34 1.45; Si -1.87 1.89 0.67; Ta 0.20 0.89 -2.74; Si 2.15 -1.13 -1.60; N -1.39 1.46 2.25; Si 0.45 -2.61 -1.80; N -2.51 -1.77 0.92; Ta -0.19 0.21 3.32; Ta -1.12 -2.28 2.25; Ta -2.94 0.66 -1.63; Ta 2.66 1.92 -1.12; N -1.55 -0.05 -3.11; Ta 0.05 3.45 -0.65; N -3.35 1.10 0.33; N -1.27 -2.68 -1.99"}, "host_atoms_displaced_over_1_Å_at_the_start": {}, "rise_in_the_cell's_pressure_on_insertion_GPa": -0.09, "estimated_change_at_a_relaxed_volume_eV": {"solution_energy": 0.0, "barrier": 0.0}, "at_the_top": {"neighbours": {"N": {"count": 1, "shortest_Å": 1.59, "mean_Å": 1.59}, "Si": {"count": 1, "shortest_Å": 2.22, "mean_Å": 2.22}, "Ta": {"count": 4, "shortest_Å": 2.59, "mean_Å": 2.68}}, "charge_e": null, "moment_μB": 0.0, "atoms_near": "N -0.44 0.68 1.36; Si -0.29 -0.83 -2.03; N 0.95 1.81 -1.01; N -0.47 -1.93 1.16; Ta 1.28 1.93 1.17; Ta 1.17 -2.34 -0.30; Ta 1.04 -0.76 2.29; Si 1.59 0.53 -2.04; Ta -1.82 -0.71 2.10; N 2.64 -0.65 -1.22; N -1.99 -1.07 -2.27; N -3.18 -0.18 0.75; N 2.65 0.67 2.00; N 2.52 -2.07 1.34"}, "moving_most_across_the_top": "the guest", "at_the_end": {"neighbours": {"N": {"count": 2, "shortest_Å": 1.6, "mean_Å": 1.64}, "Si": {"count": 1, "shortest_Å": 2.25, "mean_Å": 2.25}, "Ta": {"count": 4, "shortest_Å": 2.49, "mean_Å": 2.63}}, "charge_e": null, "moment_μB": 0.0}, "jump_Å": 2.18, "neighbours_left_behind": 3, "other_atoms_that_moved_over_1_Å": [], "band": [[0.0, 0.0], [0.3, 0.18], [0.7, 0.39], [1.0, 0.37], [1.4, 0.5], [1.8, 0.73], [2.2, 0.41]], "other_bands'_tops_eV": ["0.73", "0.81", "1.85 (unfinished)", "2.29 (unfinished)", "2.71 (unfinished)"], "moved_with_spin": false, "rise_in_the_cell's_pressure_from_start_to_top_GPa": 0.1}, "notes_on_the_results": {"doubts": ["The host settled by 0.8 eV around this guest, so its cell is no longer quite the one that other guests met."]}}, {"cell": 2, "doubts": ["Some of these results are doubtful; see the notes after them."], "solution_energy_eV": {"r²SCAN": 0.31, "PBEsol": -0.03, "RPBE": 0.36}, "barrier_eV": {"r²SCAN": 0.57, "PBEsol": 0.51, "RPBE": 0.44}, "top_over_the_element_eV": {"r²SCAN": 0.87, "PBEsol": 0.48, "RPBE": 0.79}, "end_over_start_eV": {"r²SCAN": -0.65, "PBEsol": -0.4, "RPBE": -0.62}, "log10_of_the_hop's_rate_per_s": {"100 °C": {"r²SCAN": 5.2, "PBEsol": 6.0, "RPBE": 7.0, "spread": 1.8}, "400 °C": {"r²SCAN": 8.9, "PBEsol": 9.3, "RPBE": 9.9, "spread": 1.0}}, "host_settled_by_eV": {"r²SCAN": 0.96}, "in_r²SCAN": {"start's_distance_from_the_void_Å": 1.2, "at_the_start": {"neighbours": {"N": {"count": 3, "shortest_Å": 1.62, "mean_Å": 1.65}, "Si": {"count": 1, "shortest_Å": 2.3, "mean_Å": 2.3}, "Ta": {"count": 4, "shortest_Å": 2.53, "mean_Å": 2.69}}, "charge_e": null, "moment_μB": 0.0, "atoms_near": "N 0.59 0.06 -1.51; N 0.84 -0.72 1.20; N -1.39 -0.95 -0.28; Si -1.03 -0.38 -2.02; Ta 1.97 -1.54 -0.39; Ta -0.72 -2.12 1.26; Ta 1.98 0.90 1.63; Ta -2.91 0.12 0.46; N -2.31 0.86 -1.66; N -1.84 -0.91 2.40; N 0.54 -3.06 -0.55; N 0.38 1.31 2.99; N 1.33 2.89 1.12; N -1.39 3.14 -0.27; Si 3.12 1.41 -0.63; Ta 0.86 1.34 -3.20"}, "host_atoms_displaced_over_1_Å_at_the_start": {}, "rise_in_the_cell's_pressure_on_insertion_GPa": 0.54, "estimated_change_at_a_relaxed_volume_eV": {"solution_energy": -0.02, "barrier": -0.01}, "at_the_top": {"neighbours": {"N": {"count": 2, "shortest_Å": 1.53, "mean_Å": 1.77}, "Si": {"count": 1, "shortest_Å": 2.38, "mean_Å": 2.38}, "Ta": {"count": 4, "shortest_Å": 2.27, "mean_Å": 2.67}}, "charge_e": null, "moment_μB": 0.0, "atoms_near": "N -0.28 -0.75 -1.31; N -0.09 -1.38 1.45; Ta 0.95 0.24 2.05; Si 2.29 0.63 -0.19; N 1.17 1.69 -1.32; Ta 1.03 -2.29 -0.06; N 0.38 2.24 1.53; Si -1.94 -1.08 -1.61; Ta -0.26 2.86 -0.36; N -2.40 -1.78 -0.04; Ta -0.08 0.65 -2.95; N -1.32 2.12 -2.24; N -2.33 2.46 0.08; N -3.22 0.15 -1.29; N -0.58 0.63 3.39; Ta -1.62 -2.73 1.54; N 3.10 -0.16 1.73"}, "moving_most_across_the_top": "the guest", "at_the_end": {"neighbours": {"N": {"count": 2, "shortest_Å": 1.59, "mean_Å": 1.61}, "Si": {"count": 1, "shortest_Å": 2.21, "mean_Å": 2.21}, "Ta": {"count": 5, "shortest_Å": 2.46, "mean_Å": 2.69}}, "charge_e": null, "moment_μB": 0.0}, "jump_Å": 2.26, "neighbours_left_behind": 5, "other_atoms_that_moved_over_1_Å": [], "band": [[0.0, 0.0], [0.3, 0.18], [0.8, 0.42], [1.2, 0.52], [1.5, 0.27], [1.8, -0.11], [2.0, -0.39], [2.2, -0.54], [2.3, -0.6]], "other_bands'_tops_eV": ["0.52", "0.52", "0.52", "0.70 (unfinished)", "0.70 (unfinished)"], "moved_with_spin": false, "rise_in_the_cell's_pressure_from_start_to_top_GPa": 0.17}, "notes_on_the_results": {"doubts": ["The host settled by 1.0 eV around this guest, so its cell is no longer quite the one that other guests met."]}}, {"cell": 3, "solution_energy_eV": {"r²SCAN": -0.67, "PBEsol": -0.8, "RPBE": -0.58}, "barrier_eV": {"r²SCAN": 0.85, "PBEsol": 0.77, "RPBE": 0.83}, "top_over_the_element_eV": {"r²SCAN": 0.18, "PBEsol": -0.04, "RPBE": 0.25}, "end_over_start_eV": {"r²SCAN": 0.67, "PBEsol": 0.6, "RPBE": 0.65}, "log10_of_the_hop's_rate_per_s": {"100 °C": {"r²SCAN": 1.4, "PBEsol": 2.5, "RPBE": 1.7}, "400 °C": {"r²SCAN": 6.8, "PBEsol": 7.4, "RPBE": 6.9, "spread": 0.6}}, "in_r²SCAN": {"start's_distance_from_the_void_Å": 2.1, "at_the_start": {"neighbours": {"N": {"count": 3, "shortest_Å": 1.64, "mean_Å": 1.68}, "Ta": {"count": 5, "shortest_Å": 2.46, "mean_Å": 2.61}}, "charge_e": null, "moment_μB": 0.0, "atoms_near": "N 0.55 -1.36 -0.75; N -0.85 0.37 1.41; N 0.91 1.32 -0.61; Ta -2.36 0.70 -0.12; Ta 1.05 1.71 1.47; Ta 2.32 -0.14 -1.02; Ta -0.42 1.49 -2.18; Si 2.24 -0.65 1.54; Ta -0.86 -2.08 -1.87; N -2.48 -1.09 -1.18; N -0.69 -0.32 -3.06; Ta 1.25 -2.97 0.31; N -1.79 2.54 -0.95; Ta 0.16 -0.69 3.27"}, "host_atoms_displaced_over_1_Å_at_the_start": {}, "rise_in_the_cell's_pressure_on_insertion_GPa": 0.51, "estimated_change_at_a_relaxed_volume_eV": {"solution_energy": -0.01, "barrier": 0.0}, "at_the_top": {"neighbours": {"N": {"count": 2, "shortest_Å": 1.59, "mean_Å": 1.61}, "Ta": {"count": 2, "shortest_Å": 2.64, "mean_Å": 2.74}}, "charge_e": null, "moment_μB": 0.0, "atoms_near": "N 0.19 0.95 1.26; N -0.87 0.19 -1.37; N 1.80 -0.82 -1.50; Ta 0.14 -1.37 -2.26; Ta -2.06 1.75 -0.85; N 1.91 1.94 -1.03; Ta 1.18 -0.06 2.89; Ta 1.98 2.25 1.00; Ta 2.20 -2.28 -0.12; Si -2.02 -1.57 1.99; Ta 0.57 2.11 -2.53; Si 3.20 -0.04 1.12; Ta -0.70 2.33 2.40; N -0.76 -1.15 3.14; Si -3.50 -0.19 0.17; N -1.40 -2.96 -1.34; N -0.65 3.24 -1.33; N 0.28 0.34 -3.56"}, "moving_most_across_the_top": "the guest", "at_the_end": {"neighbours": {"N": {"count": 2, "shortest_Å": 1.66, "mean_Å": 1.68}, "Si": {"count": 1, "shortest_Å": 2.41, "mean_Å": 2.41}, "Ta": {"count": 2, "shortest_Å": 2.64, "mean_Å": 2.79}}, "charge_e": null, "moment_μB": 0.0}, "jump_Å": 2.02, "neighbours_left_behind": 5, "other_atoms_that_moved_over_1_Å": [], "band": [[0.0, 0.0], [0.1, 0.27], [0.2, 0.42], [0.3, 0.46], [0.7, 0.44], [1.2, 0.91], [2.0, 0.69]], "other_bands'_tops_eV": ["1.35", "1.41", "1.42", "1.91", "1.57 (unfinished)", "1.72 (unfinished)"], "moved_with_spin": false, "rise_in_the_cell's_pressure_from_start_to_top_GPa": -0.19}}, {"cell": 3, "solution_energy_eV": {"r²SCAN": -1.49, "PBEsol": -1.51, "RPBE": -1.27}, "barrier_eV": {"r²SCAN": 1.77, "PBEsol": 1.37, "RPBE": 1.59}, "top_over_the_element_eV": {"r²SCAN": 0.28, "PBEsol": -0.14, "RPBE": 0.32}, "end_over_start_eV": {"r²SCAN": 1.69, "PBEsol": 1.32, "RPBE": 1.49}, "log10_of_the_hop's_rate_per_s": {"100 °C": {"r²SCAN": -11.0, "PBEsol": -5.6, "RPBE": -8.6, "spread": 5.4}, "400 °C": {"r²SCAN": -0.1, "PBEsol": 2.9, "RPBE": 1.2, "spread": 3.0}}, "in_r²SCAN": {"start's_distance_from_the_void_Å": 2.3, "at_the_start": {"neighbours": {"N": {"count": 3, "shortest_Å": 1.62, "mean_Å": 1.7}, "Si": {"count": 1, "shortest_Å": 2.32, "mean_Å": 2.32}, "Ta": {"count": 3, "shortest_Å": 2.82, "mean_Å": 2.86}}, "charge_e": null, "moment_μB": 0.0, "cell's_moment_μB": 0.4, "atoms_near": "N 0.11 -0.63 -1.48; N -1.37 0.35 0.99; N 0.94 -0.76 1.25; Si -0.35 -0.27 2.28; Ta 1.90 -2.07 0.21; Si -2.53 -0.95 0.88; Ta 0.04 1.38 -2.48; Si 0.98 2.63 -0.54; Ta -1.67 2.38 -0.24; N -1.64 -2.37 0.65; N -2.05 1.05 -1.85; Ta -1.82 -1.01 -2.40; N 2.61 2.06 0.33; N 0.04 1.11 3.27; Ta 1.14 -1.37 -3.01"}, "host_atoms_displaced_over_1_Å_at_the_start": {}, "rise_in_the_cell's_pressure_on_insertion_GPa": 0.37, "estimated_change_at_a_relaxed_volume_eV": {"solution_energy": -0.01, "barrier": 0.0}, "at_the_top": {"neighbours": {"N": {"count": 3, "shortest_Å": 1.67, "mean_Å": 1.79}, "Si": {"count": 1, "shortest_Å": 2.38, "mean_Å": 2.38}, "Ta": {"count": 2, "shortest_Å": 2.57, "mean_Å": 2.83}}, "charge_e": null, "moment_μB": 0.0, "atoms_near": "N -0.69 -1.05 1.10; N 0.68 1.54 0.22; N 1.75 -0.83 0.50; Si 1.93 0.75 1.18; N -1.43 -1.01 -1.64; Ta -0.12 -2.56 -0.10; Si -0.79 2.43 -0.68; Si -2.05 -0.59 2.01; N 1.08 0.63 2.66; Ta 1.19 -1.53 2.42; Ta 1.63 2.13 -1.68; Ta -1.61 1.01 -2.58; N 0.94 -2.47 -1.83; Ta -0.14 2.38 2.17; N -1.58 0.77 3.04; N -3.31 0.24 1.15"}, "moving_most_across_the_top": "the guest", "at_the_end": {"neighbours": {"N": {"count": 3, "shortest_Å": 1.64, "mean_Å": 1.68}, "Si": {"count": 1, "shortest_Å": 2.22, "mean_Å": 2.22}, "Ta": {"count": 2, "shortest_Å": 2.58, "mean_Å": 2.72}}, "charge_e": null, "moment_μB": 0.0}, "jump_Å": 2.04, "neighbours_left_behind": 5, "other_atoms_that_moved_over_1_Å": [], "band": [[0.0, 0.0], [0.2, 0.22], [0.6, 0.63], [0.9, 1.0], [1.4, 1.39], [1.8, 1.75], [2.0, 1.68]], "other_bands'_tops_eV": ["1.83", "2.31 (unfinished)", "2.34 (unfinished)", "2.52 (unfinished)", "2.61 (unfinished)"], "proposed_paths_that_gave_no_band": 1, "moved_with_spin": false, "rise_in_the_cell's_pressure_from_start_to_top_GPa": -0.82}}], "run_times": ["a search for paths on the learned potential PET-MAD-S 1.6 (113 atoms): 2,831 s on 16 vCPUs (Intel Xeon).", "r²SCAN relaxations and elastic bands in our DFT code, for a guest in a void, 20 runs (113 atoms): 36 to 176 s each on one H100.", "searches for saddles and their ends with a learned potential, and not DFT, 9 runs (113 atoms): 31 to 150 s each on one shared H100.", "a search for paths on the learned potential PET-MAD-S 1.6, 5 runs (113 atoms): 1,333 to 2,733 s each on 4 vCPUs (AMD EPYC).", "searches for lower electronic states, and single points in r²SCAN, PBEsol and RPBE, in our DFT code, 9 runs (112 to 113 atoms): 37 to 179 s each on one H100.", "r²SCAN relaxation of an element's crystal in our DFT code (2 atoms): 7 s on 8 vCPUs (AMD EPYC).", "PBEsol relaxation of an element's crystal in our DFT code (2 atoms): 6 s on 8 vCPUs (AMD EPYC).", "RPBE relaxation of an element's crystal in our DFT code (2 atoms): 6 s on 8 vCPUs (AMD EPYC).", "searches for lower electronic states, and single points in r²SCAN, PBEsol and RPBE, in our DFT code, 2 runs (112 atoms): 42 to 57 s each on one H200."]}